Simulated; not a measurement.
{"formula": "YAgTe2", "space_group": "P-42_1m", "property": "point defect", "of": {"defect": "Ag on Y's site"}, "method": {"name": "r²SCAN+rVV10 supercell at one k-point, searched from several starting structures in PBEsol, corrected for its size, and set against HSE06's band edges", "program": "VASP 6.6.1, with our DFT code for the band edges and the permittivity, and pydefect 0.10.1 for the correction", "known_error": "This sort of defect wasn't checked systematically, but donors' levels deeper than 0.1 eV were 0.4 eV from measured ones on average, and anion vacancies' 0.6 eV; formation energies were 0.5 eV off for Schottky and Frenkel pairs, nearly all in halides, and a like calculation of neutral oxygen vacancies was 0.8 eV off."}, "notes": ["Charges from 0 to −4 were calculated, in a supercell of 48 atoms whose images lie 10.1 Å apart. There, at one mean-value k-point, away from Γ, VASP relaxed 18 defect structures with PBEsol, and then, with r²SCAN+rVV10, the best at each charge that the defect held. A relaxation stops, often at its first step in the second functional, once it is predicted to gain under 4 meV more in the first or 8 meV in the second, and that gain is counted. One that runs out of steps may have up to 50 meV left. The size correction (after Kumagai and Oba) uses a static permittivity of 16.3 to 17.8 by axis.", "Each charge's spin was chosen at a k-point that splits degenerate levels, and in PBEsol unless another came close there, so a higher one may be the true one. Only the nearest neighbours are listed, so longer bonds may be left out.", "The remaining notes are on the crystal's structure and ground state.", "r²SCAN+rVV10 puts Cu's and Ag's filled d levels too high, so such a compound's gap is typically 0.6 to 1.1 eV too narrow, and can close."], "caution": "Some of these results are doubtful; see the notes after them.", "structure": {"cell": {"a": 7.114, "c": 4.633}, "sites": [["Ag", "2a", 0, 0, 0], ["Y", "2c", 0, 0.5, 0.2001], ["Te", "4e", 0.2026, 0.7026, 0.7129]], "relaxed_in": "r²SCAN+rVV10", "starting_structure": "a calculated one from the Materials Project"}, "values": {"host_band_gap_eV": 1.45, "stable_charges": [0, -1, -2], "further_charges_may_be_stable": true, "transition_levels": [{"charges": "0/-1", "above_valence_band_eV": 0.02, "below_conduction_band_eV": 1.43, "kind": "shallow acceptor"}, {"charges": "-1/-2", "above_valence_band_eV": 0.08, "below_conduction_band_eV": 1.37, "kind": "shallow acceptor"}], "formation_energy_with_fermi_level_at_valence_band_top_eV": {"0": 1.58, "-1": 1.6, "-2": 1.68}, "formation_energy_with_fermi_level_in_mid_gap_eV": 0.23, "growth_for_these_energies": {"favours_the_defect": "most", "chemical_potentials_from_elements_at_0_K_eV": {"Ag": -0.08, "Y": -4.1}, "in_equilibrium_with": ["solid Ag₂Te from the Materials Project", "solid Y₂Te₃ from the Materials Project", "solid YTe₃ from the Materials Project"]}, "opposite_growth": {"chemical_potentials_from_elements_at_0_K_eV": {"Ag": 0.0, "Y": -3.85}, "in_equilibrium_with": ["elemental Ag", "solid Ag₂Te from the Materials Project", "solid Y₂Te₃ from the Materials Project"], "adds_to_formation_energy_eV": 0.17}}, "ground_state": {"method": "r²SCAN+rVV10", "program": "our DFT code", "energy_above_hull_meV_per_atom": 2, "magnetic_order": "none"}, "notes_on_the_results": {"notes": ["Aligned by the mean electrostatic potential, HSE06's valence-band top lies 0.23 eV below r²SCAN+rVV10's, and its conduction-band bottom 0.15 eV above r²SCAN+rVV10's, whose gap is 1.06 eV with the supercell's settings. These values leave out spin–orbit coupling, which narrows the ground state's gap by 0.03 eV. Unless it is said below, a deep level stays put while those edges move, so its depth changes by that edge's shift.", "The level (0/−1) is shallow: no deeper state of its hole was found by a search that began in PBEsol, and a hydrogen-like model with a calculated band mass of 0.42 free-electron masses binds it by roughly 0.019 eV. The level (−1/−2) is shallow: no deeper state of its hole was found by a search that began in PBEsol, and a hydrogen-like model with a calculated band mass of 0.42 free-electron masses binds it by roughly 0.078 eV.", "At a charge of −2, it has 4 Te at 2.77 to 3.16 Å and 2 Ag at 3.03 to 3.07 Å, where Y had 6 Te at 3.02 to 3.13 Å and 4 Ag at 3.68 Å (of which 2 Ag are now 4.35 to 4.43 Å away and 2 Te are now 3.69 to 3.73 Å away), and lies 0.9 Å off the site.", "These energies put the crystal 2 meV per atom above its competing phases of other formulas, which is within the functional's error, so it is taken as level with them, which narrows the chemical potentials' range or fixes them.", "Where Ag has a partly filled d or f shell, its levels are less sure, since r²SCAN misplaces such a shell. No run was made at a positive charge, since the search stops where PBEsol shows no level of the defect's own for more holes, so such a state isn't ruled out.", "With the Fermi level less than 0.61 eV below the conduction-band bottom its energy is below zero, so it would form until it had pushed the Fermi level back.", "The remaining notes are on the crystal's structure and ground state.", "Only estimates put some other structures of this formula higher, so one may still be lower. They rest on stored DFT results in our DFT code's r²SCAN, shifted by a fit to the scale of our DFT code's r²SCAN+rVV10. Only the shift depends on structures that a learned potential relaxed."]}, "run_times": {"this_property": ["Our DFT code, r²SCAN single point, 2 runs (8 atoms): 10 s (48 k-points) and 25 s (160 k-points) on 4 vCPUs.", "Our DFT code, r²SCAN single point with band energies, 5 runs (8 atoms): from 9 s (48 k-points, bands at 6 k-points) to 16 s (48 k-points, bands at 46 k-points) on 4 vCPUs, summing to 64 s.", "Our DFT code, HSE06 single point with band energies (8 atoms, 64 k-points, bands at 2 k-points): 65 s on 16 vCPUs (AMD EPYC).", "Our DFT code, r²SCAN DFPT Γ-point phonons, permittivity and Born charges with their ground state (8 atoms, 90 k-points, further k-points of its own for the field's response): 65 s on 16 vCPUs (AMD EPYC).", "pydefect, finite-size charge corrections, 16 runs: 2 s each on 4 vCPUs, summing to 32 s.", "Its runs, timed or not, include those on the perfect crystal, and any on an element, but not those behind its hull of competing phases."]}}